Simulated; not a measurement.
{"material": "amorphous Sb₃₉Ge₂₂Te₃₉", "family": "selector and phase-change alloys", "design": {"base": "Sb", "second": "Ge", "second_percent": 22, "third": "Te", "third_percent": 39, "fourth": null, "fourth_percent": 0}, "nominal_atomic_percent": {"Ge": 22.0, "Sb": 39.0, "Te": 39.0}, "method": "One cell of this glass, which learned potentials quenched from the melt and DFT then relaxed. One cell's values scatter about the glass's. The melts were cooled under a load, which was chosen to bring six trial glasses near their measured densities. So fast a quench leaves more disorder than a real glass has, and the composition may really crystallise or unmix. VASP then calculated the cells in r²SCAN+rVV10 at one k-point, without spin. A cell counts as relaxed if no force is over 0.15 eV/Å. A learned potential proposes how the ions follow a strain or a field, and directions in which it slides are pinned. That can leave one cell's modulus a fifth too high. The moduli are Voigt's averages, an upper bound. Neighbours are counted within 0.4 Å of the sum of their covalent radii but not across four-membered rings, and their means are over the atoms. The mean bond length averages each kind of bond's median. The formation energy is from the elements' crystals and molecules, whose runs had their own cutoff and k-meshes, with no correction. The electrons' responses are plain r²SCAN's. The spectrum is of independent electrons on a finer mesh, with the empty bands raised by HSE06's shift. Tauc's line is fitted where α is 100,000 to 400,000 per cm. The index is at 1550 nm, from that spectrum alone. The index leaves out the defects' absorption, below the Tauc gap or under 0.25 eV in r²SCAN. A nearly gapless cell's index can be a fifth from the others'.", "check_against_measurements": {"summary": "Against measurements on chalcogenide films and glasses, this method's mean error, and its root-mean-square error in a change, were: density 3% low and 4% (32 cases, and 1 with no value); Young's modulus 14% low and 20% (32 cases); index 7% high and 11% (18 cases); dielectric constant κ 4% high and 24% (8 cases, and 2 with no value); Tauc gap 22% low and 29% (27 cases). Over amorphous materials of all sorts, they were 1% high and 2% for 50 bond lengths, and 1% high and 13% for 53 coordination numbers. Between like materials the Tauc gap did no better than predicting no change. There were too few cases to judge dielectric constant κ. No formation energy or thermal conductivity was compared.", "properties": {"density": {"bar": "met", "least_change_taken_as_resolved": "10%"}, "Young's modulus": {"bar": "missed, with an error in a change of 20%, against a bar of 13% and 44% for predicting no change", "least_change_taken_as_resolved": "22%"}, "refractive index": {"bar": "missed, with an error in a change of 11%, against a bar of 3.5% and 22% for predicting no change", "least_change_taken_as_resolved": "13%"}, "mean bond length": {"bar": "missed, with an error in a change of 2.7% among films, against a bar of 2% and 22% for predicting no change", "least_change_taken_as_resolved": "4%"}, "mean coordination number": {"bar": "missed, with an error in a change of 13% (15% among films), against a bar of 10% and 69% for predicting no change", "least_change_taken_as_resolved": "17%"}}, "failed": {"Tauc gap, between like materials": "an error in a change of 29%, against a bar of 9% and 24% for predicting no change"}}, "atoms_in_the_cell": {"Ge": 22, "Sb": 38, "Te": 38}, "density_g_per_cm3": 5.986, "youngs_modulus_gpa": 32.359, "mean_coordination": 3.0, "mean_bond_length_angstrom": 2.825, "formation_energy_ev_per_atom": 0.066, "refractive_index": 6.164, "bulk_modulus_gpa": 24.332, "shear_modulus_gpa": 12.657, "hse06_gap_between_levels_at_gamma_ev": 0.511, "failures": ["It gave no response to a field. Its Born charges missed their sum rule by over 0.1 e an atom, as a stalled run's can, and it is left out."], "structure_from_the_learned_potential": {"cubic_cell_side_angstrom": 14.432, "positions_angstrom": {"Ge": [[7.283, 3.611, 6.543], [6.135, 11.008, 6.435], [4.434, 4.736, 3.17], [13.085, 1.053, 1.905], [5.313, 12.986, 13.413], [8.338, 3.67, 2.594], [9.185, 1.428, 7.33], [12.433, 8.076, 13.673], [7.162, 11.719, 12.491], [5.706, 3.908, 10.355], [5.064, 9.015, 0.496], [9.745, 12.237, 5.232], [3.265, 0.95, 4.719], [0.581, 13.214, 11.601], [0.903, 9.588, 1.418], [3.064, 2.12, 6.952], [10.406, 10.946, 7.227], [13.821, 11.55, 13.055], [4.932, 0.241, 11.68], [9.564, 0.875, 3.26], [3.396, 1.724, 12.844], [5.957, 14.204, 1.006]], "Sb": [[9.903, 3.946, 12.888], [13.466, 1.797, 12.4], [3.114, 8.162, 4.758], [13.498, 12.552, 9.428], [13.895, 2.197, 5.605], [4.001, 13.049, 5.873], [7.097, 12.24, 2.493], [1.919, 14.426, 14.263], [1.8, 5.723, 12.302], [11.719, 7.922, 5.29], [10.938, 11.289, 9.812], [3.511, 11.925, 3.285], [8.354, 9.204, 6.979], [0.173, 5.78, 2.836], [7.433, 7.082, 4.462], [12.215, 0.92, 9.628], [6.064, 10.185, 10.567], [11.396, 11.316, 1.653], [10.83, 7.009, 7.934], [9.044, 13.7, 12.344], [4.497, 3.319, 0.296], [4.168, 13.69, 9.273], [1.035, 10.593, 8.597], [7.083, 2.093, 0.177], [6.173, 5.529, 12.729], [8.811, 6.623, 12.405], [12.458, 4.443, 11.636], [9.691, 13.91, 9.521], [5.329, 5.548, 5.803], [5.682, 7.242, 8.163], [7.265, 1.529, 11.746], [3.728, 5.614, 9.472], [3.755, 0.918, 1.906], [0.752, 7.028, 9.869], [2.505, 4.739, 6.991], [12.158, 4.568, 7.173], [1.21, 12.764, 6.626], [9.382, 7.281, 0.743]], "Te": [[2.614, 11.482, 10.783], [8.487, 8.926, 9.896], [1.859, 3.031, 11.196], [2.476, 7.226, 1.87], [0.065, 4.422, 8.77], [11.845, 0.434, 6.779], [12.859, 8.533, 1.953], [12.42, 8.022, 10.067], [1.982, 3.698, 3.706], [1.294, 10.383, 4.224], [12.327, 3.185, 3.503], [11.238, 10.901, 13.138], [9.188, 10.083, 3.859], [3.97, 9.588, 7.401], [11.632, 13.557, 3.912], [13.826, 5.547, 13.876], [9.354, 5.006, 4.992], [0.543, 2.394, 0.453], [0.751, 0.138, 4.068], [12.719, 10.389, 6.132], [7.564, 10.221, 0.188], [6.906, 6.122, 1.739], [11.297, 1.186, 14.22], [7.671, 5.102, 8.986], [4.785, 7.945, 12.363], [6.022, 2.592, 3.886], [6.763, 12.453, 8.823], [1.327, 0.654, 8.407], [3.546, 11.208, 14.226], [0.417, 9.1, 12.905], [5.39, 1.803, 8.06], [10.74, 4.791, 1.008], [9.261, 13.531, 1.149], [14.041, 12.402, 1.12], [5.318, 9.635, 3.706], [10.456, 3.221, 9.189], [14.283, 6.683, 5.546], [7.793, 14.028, 5.017]]}}, "structure_relaxed_by_dft": {"cubic_cell_side_angstrom": 14.537, "positions_angstrom": {"Ge": [[7.401, 3.757, 6.676], [6.014, 10.996, 6.493], [4.575, 4.72, 3.423], [13.23, 1.047, 1.956], [5.378, 13.142, 13.576], [8.426, 3.774, 2.788], [9.436, 1.382, 7.265], [12.612, 8.129, 13.554], [7.219, 11.861, 12.597], [5.785, 3.777, 10.378], [5.009, 9.169, 0.439], [9.778, 12.244, 5.242], [3.347, 0.989, 4.85], [0.617, 13.368, 11.661], [0.989, 9.601, 1.274], [3.07, 2.163, 7.086], [10.536, 11.06, 7.291], [13.973, 11.677, 13.142], [4.975, 0.305, 11.837], [9.663, 0.781, 3.348], [3.465, 1.856, 12.991], [6.074, 14.351, 1.067]], "Sb": [[9.818, 4.038, 13.046], [13.48, 1.798, 12.601], [3.087, 8.267, 4.753], [13.585, 12.649, 9.537], [14.058, 2.171, 5.591], [3.983, 13.092, 5.925], [7.121, 12.278, 2.521], [1.974, 0.123, 14.424], [1.862, 5.851, 12.031], [11.809, 8.022, 5.154], [10.942, 11.534, 9.905], [3.669, 12.276, 3.167], [8.504, 9.274, 7.111], [0.214, 5.746, 2.83], [7.291, 7.218, 4.623], [12.417, 0.987, 9.664], [6.136, 10.376, 10.622], [11.593, 11.244, 1.698], [10.812, 7.019, 7.748], [9.111, 13.867, 12.506], [4.598, 3.446, 0.325], [4.241, 13.877, 9.414], [1.124, 10.737, 8.582], [7.162, 2.141, 0.226], [5.96, 5.56, 12.73], [8.636, 6.694, 12.757], [12.408, 4.401, 11.676], [9.827, 14.202, 9.669], [5.331, 5.592, 6.055], [5.728, 7.251, 8.468], [7.321, 1.562, 11.889], [3.744, 5.477, 9.572], [3.826, 0.875, 1.99], [0.584, 7.099, 9.636], [2.374, 4.762, 7.112], [12.233, 4.528, 7.045], [1.15, 12.9, 6.63], [9.411, 7.302, 0.924]], "Te": [[2.658, 11.619, 10.826], [8.518, 9.024, 9.972], [1.789, 3.007, 11.334], [2.479, 7.2, 1.81], [14.474, 4.346, 8.871], [12.091, 0.277, 6.825], [13.05, 8.489, 1.822], [12.396, 7.877, 10.024], [2.089, 3.756, 3.876], [1.477, 10.578, 3.971], [12.408, 3.107, 3.551], [11.404, 11.096, 13.24], [9.266, 10.104, 3.84], [3.837, 9.5, 7.513], [11.731, 13.588, 4.008], [13.918, 5.658, 13.696], [9.466, 4.986, 5.124], [0.515, 2.49, 0.503], [0.867, 0.179, 3.984], [12.862, 10.42, 6.203], [7.54, 10.262, 0.146], [6.904, 6.104, 1.993], [11.32, 1.245, 14.45], [7.775, 5.173, 9.112], [4.759, 8.112, 12.442], [6.107, 2.557, 4.005], [6.78, 12.563, 8.845], [1.304, 0.628, 8.429], [3.53, 11.392, 14.321], [0.474, 9.209, 12.786], [5.483, 1.797, 8.093], [10.79, 4.842, 1.014], [9.37, 13.491, 1.221], [14.169, 12.458, 1.171], [5.454, 9.453, 3.829], [10.499, 3.214, 9.061], [14.357, 6.752, 5.495], [7.792, 13.983, 5.0]]}}, "run_times": ["melt and quench on a learned NEP in LAMMPS, and an anneal on PET-MAD-S 1.6, 6 runs (98 to 102 atoms): 1,217 to 1,682 s each on 4 vCPUs (AMD EPYC).", "r²SCAN+rVV10 relaxation in VASP, 6 runs (98 to 102 atoms): 590 to 1,176 s each on 16 vCPUs (AMD EPYC, Intel Xeon).", "r²SCAN response to a field in VASP, 2 runs (98 to 102 atoms): 1,984 to 3,101 s each on 16 vCPUs (Intel Xeon).", "r²SCAN+rVV10 elastic constants in VASP, 6 runs (98 to 102 atoms): 835 to 2,023 s each on 16 vCPUs (AMD EPYC, Intel Xeon).", "HSE06 levels in VASP, 4 runs (98 to 102 atoms): 138 to 380 s each on 16 vCPUs (AMD EPYC).", "r²SCAN optical spectrum in VASP, 4 runs (98 to 102 atoms): 411 to 781 s each on 16 vCPUs (AMD EPYC, Intel Xeon).", "r²SCAN+rVV10 force constants in VASP (102 atoms): 785 s on 16 vCPUs (AMD EPYC).", "r²SCAN response to a field in VASP, with no result, 2 runs: 88 to 117 s each on 16 vCPUs (AMD EPYC)."]}